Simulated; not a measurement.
{"series": "Rh through openings in monolayer 1H-TaS₂", "what_changes": "the opening", "about": "These values are gathered from the members' own records, and the series may have further members that aren't given here. A pair of members is compared in the methods that have both. The methods disagree on it if two put it in opposite orders, each by more than any stated margin, and it's otherwise too close to tell if one is within that margin. Signs are counted likewise. A percentage is null where the mean size is within the margin. Agreement between methods doesn't show that they're right.", "quantities": [{"quantity": "the barrier for one neutral atom to pass through, from where it lands on the upper face (0 where it falls into the opening; a low one can hide a deep trap, as it leaves out the energy to get away), in eV", "methods_and_checks": ["Plane-wave PAW DFT in our DFT code, on a neutral, free-standing sheet. r²SCAN+rVV10 (in TaS₂ and NbS₂, rev-vdW-DF2) relaxed the minima and paths, which the learned potential PET-MAD-S 1.6 proposed, and the other functionals are single points at its structures. The barriers are unchecked, as we found no measured one for a metal's passage through a known opening. Against related measurements, mostly on supported sheets or bulk crystals, r²SCAN+rVV10 missed two of our marks. Taking a top under the free atom's energy plus 0.3 eV as passable, it gave 4 of 5 reported outcomes (3 of them inferred with DFT's help), but not the only one that was blocked, Au at bilayer silica. For K on graphene it gave a binding 46% (0.46 eV) stronger, and a height just over 7% lower, than those on graphite, against marks of 25% and 7%. It met our marks on 6 bond lengths in graphene's holes (1.2% off on average; 4 are EXAFS fits of N-doped carbon powders) and on adatoms' sites and magnetism (5 of 6 right, but not Co's site). The search can miss a lower path or minimum. A second one, with other random starts and twice the effort, moved 5 of 58 random cases' barriers by over 0.1 eV: one down by 0.4 eV (53%), and four up by 8 to 14%. Another learned potential led DFT to a barrier over 0.1 eV lower in 2 of 27 (by 4 to 5%), and to such a deeper minimum in 1 of 28 (by 7% of its binding). Cells about twice as large moved 10 barriers by 0.05 eV on average (1.5% of their mean, but 45% of the smallest), and their binding energies by up to 7%, though the cases that depend most on the k-mesh weren't among them. In 4 cases VASP, on the same structures, differed by up to 0.02 eV in the barrier (at most 8%) and up to 0.13 eV in the binding energy (29% of that one)."], "members": [{"member": "O in place of one S of the upper face", "note": "From above the atom can stop at a height of 1.9 Å, but a way that never rises more than 0.1 eV above that leads on to a minimum that is 0.26 eV lower, in rev-vdW-DF2 on the coarser k-mesh. So that minimum is taken as the landing.", "rev-vdW-DF2": 2.27, "r²SCAN+rVV10": 2.36, "RPBE": 2.4}, {"member": "no defect", "note": "A trap lies on the path, out of which the atom has to climb about 2.7 eV in rev-vdW-DF2, more than the barrier from above.", "rev-vdW-DF2": 2.28, "r²SCAN+rVV10": 2.44, "RPBE": 2.47}, {"member": "one S vacancy in the upper face", "rev-vdW-DF2": 2.06, "r²SCAN+rVV10": 2.21, "RPBE": 2.04}, {"member": "one Ta vacancy", "note": "A trap lies on the path, out of which the atom has to climb about 4.0 eV in rev-vdW-DF2, more than the barrier from above. In rev-vdW-DF2 the opening holds the atom 5.5 eV more tightly than the perfect sheet does, so getting away costs more than passing.", "rev-vdW-DF2": 0.02, "r²SCAN+rVV10": 0.08, "RPBE": 0.06}, {"member": "two S vacancies, one in each face and as close as they can be", "note": "In rev-vdW-DF2 the opening holds the atom 2.3 eV more tightly than the perfect sheet does, so getting away costs more than passing.", "rev-vdW-DF2": 1.56, "r²SCAN+rVV10": 1.68, "RPBE": 1.78}], "agreement": {"margin": 0.1, "all methods": {"on_each_member's_sign": {"agree": 4, "disagree": 0, "too_close_to_tell": 1}, "on_each_pair's_order": {"agree": 9, "disagree": 0, "too_close_to_tell": 1}}, "r²SCAN+rVV10 against rev-vdW-DF2": {"on_each_member's_sign": {"agree": 4, "disagree": 0, "too_close_to_tell": 1}, "on_each_pair's_order": {"agree": 9, "disagree": 0, "too_close_to_tell": 1}, "mean_difference": 0.116, "mean_absolute_difference_as_percent_of_the_mean_size": 7.1, "mean_absolute_difference_in_changes_between_members_as_percent_of_their_mean_size": 5.0}, "RPBE against rev-vdW-DF2": {"on_each_member's_sign": {"agree": 4, "disagree": 0, "too_close_to_tell": 1}, "on_each_pair's_order": {"agree": 9, "disagree": 0, "too_close_to_tell": 1}, "mean_difference": 0.112, "mean_absolute_difference_as_percent_of_the_mean_size": 7.3, "mean_absolute_difference_in_changes_between_members_as_percent_of_their_mean_size": 12.0}}}, {"quantity": "the atom's binding energy in the deepest minimum that was found at the opening with the sheet's atoms in their places, from the free atom (positive where it binds), in eV", "methods_and_checks": ["Plane-wave PAW DFT in our DFT code, on a neutral, free-standing sheet. r²SCAN+rVV10 (in TaS₂ and NbS₂, rev-vdW-DF2) relaxed the minima and paths, which the learned potential PET-MAD-S 1.6 proposed, and the other functionals are single points at its structures. The barriers are unchecked, as we found no measured one for a metal's passage through a known opening. Against related measurements, mostly on supported sheets or bulk crystals, r²SCAN+rVV10 missed two of our marks. Taking a top under the free atom's energy plus 0.3 eV as passable, it gave 4 of 5 reported outcomes (3 of them inferred with DFT's help), but not the only one that was blocked, Au at bilayer silica. For K on graphene it gave a binding 46% (0.46 eV) stronger, and a height just over 7% lower, than those on graphite, against marks of 25% and 7%. It met our marks on 6 bond lengths in graphene's holes (1.2% off on average; 4 are EXAFS fits of N-doped carbon powders) and on adatoms' sites and magnetism (5 of 6 right, but not Co's site). The search can miss a lower path or minimum. A second one, with other random starts and twice the effort, moved 5 of 58 random cases' barriers by over 0.1 eV: one down by 0.4 eV (53%), and four up by 8 to 14%. Another learned potential led DFT to a barrier over 0.1 eV lower in 2 of 27 (by 4 to 5%), and to such a deeper minimum in 1 of 28 (by 7% of its binding). Cells about twice as large moved 10 barriers by 0.05 eV on average (1.5% of their mean, but 45% of the smallest), and their binding energies by up to 7%, though the cases that depend most on the k-mesh weren't among them. In 4 cases VASP, on the same structures, differed by up to 0.02 eV in the barrier (at most 8%) and up to 0.13 eV in the binding energy (29% of that one)."], "members": [{"member": "O in place of one S of the upper face", "rev-vdW-DF2": 5.57, "r²SCAN+rVV10": 5.14, "RPBE": 4.43}, {"member": "no defect", "rev-vdW-DF2": 5.07, "r²SCAN+rVV10": 4.44, "RPBE": 3.95}, {"member": "one S vacancy in the upper face", "rev-vdW-DF2": 5.52, "r²SCAN+rVV10": 5.19, "RPBE": 4.34}, {"member": "one Ta vacancy", "rev-vdW-DF2": 10.16, "r²SCAN+rVV10": 10.0, "RPBE": 9.02}, {"member": "two S vacancies, one in each face and as close as they can be", "rev-vdW-DF2": 6.95, "r²SCAN+rVV10": 6.7, "RPBE": 5.72}], "agreement": {"margin": 0.1, "all methods": {"on_each_member's_sign": {"agree": 5, "disagree": 0}, "on_each_pair's_order": {"agree": 9, "disagree": 0, "too_close_to_tell": 1}}, "r²SCAN+rVV10 against rev-vdW-DF2": {"on_each_member's_sign": {"agree": 5, "disagree": 0}, "on_each_pair's_order": {"agree": 9, "disagree": 0, "too_close_to_tell": 1}, "mean_difference": -0.36, "mean_absolute_difference_as_percent_of_the_mean_size": 5.4, "mean_absolute_difference_in_changes_between_members_as_percent_of_their_mean_size": 9.6}, "RPBE against rev-vdW-DF2": {"on_each_member's_sign": {"agree": 5, "disagree": 0}, "on_each_pair's_order": {"agree": 9, "disagree": 0, "too_close_to_tell": 1}, "mean_difference": -1.16, "mean_absolute_difference_as_percent_of_the_mean_size": 17.5, "mean_absolute_difference_in_changes_between_members_as_percent_of_their_mean_size": 2.2}}}]}